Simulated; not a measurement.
{"formula": "Cu4AgAl3", "space_group": "Pmma", "property": "orbital make-up of the electronic states", "method": {"name": "r²SCAN, with Löwdin's projections of the states", "program": "our DFT code", "known_error": "In our tests on 61 crystals, our DFT code and VASP agreed within 0.05 eV on a centre and 1 point on a share nine times in ten, but another choice of orbitals often changes a share by 10 to 60% of itself, and typically moves a centre by 0.1 eV, or by 0.3 for an early metal's d and 0.7 for a metal's p."}, "notes": ["Our DFT code projects the states on free atoms' orbitals, made orthogonal by Löwdin's method, and our own script averages over energy, so counts and shares are approximate.", "A shell's centre is the mean energy of the middle 80% of its filled states, over all its element's atoms, and its marks are the means around their 10% and 90% points. Its count includes its share of the bonds, so a formally empty shell has one too.", "Energies are from the Fermi level, and states are counted down to −12 eV, or −17 for Al 3p. A shell may have gaps between its marks, so its centre is a mean and needn't be a level. Weight in a distant band can pull a mark far out, and the centre too.", "Densities of states are of both spins, and are converged to about 5%, except beside narrow peaks and in dips. Those at the Fermi level are averaged over about 0.1 eV, so beside a steep edge they take in its tail.", "The rest of the states lies in shells that aren't named, such as most elements' outer s, or in no orbital, as between the atoms. Most metals' empty p shells aren't projected on, so their neighbours' counts and shares take in part of that weight."], "values": {"filled_shells": {"Cu 3d": {"electrons_per_atom": 9.7, "centre_eV": -3.72, "lower_mark_eV": -5.0, "upper_mark_eV": -2.7}, "Ag 4d": {"electrons_per_atom": 9.8, "centre_eV": -5.75, "lower_mark_eV": -6.7, "upper_mark_eV": -3.5}, "Al 3p": {"electrons_per_atom": 2.7, "centre_eV": -4.2, "lower_mark_eV": -8.2, "upper_mark_eV": -0.8}}, "states_at_the_fermi_level_per_eV_per_atom": 0.22, "mean_states_per_eV_per_atom_in_ranges_from_the_fermi_level": {"−1.5 to 0 eV": 0.3, "−0.3 to 0 eV": 0.25, "0 to 0.3 eV": 0.2, "0 to 1.5 eV": 0.2}, "shares_at_the_fermi_level_percent": {"Al 3p": 47, "Cu 3d": 15, "Ag 4d": 3, "the rest": 35}, "states_at_the_fermi_level_per_eV_per_atom_of_its_element": {"Cu 3d": 0.069, "Ag 4d": 0.046, "Al 3p": 0.28}}, "structure": {"cell": {"a": 8.532, "b": 5.547, "c": 4.494}, "sites": [["Cu", "4g", 0, 0.2615, 0], ["Cu", "4k", 0.25, 0.2646, 0.3645], ["Ag", "2c", 0, 0, 0.5], ["Al", "2d", 0, 0.5, 0.5], ["Al", "2e", 0.25, 0, 0.8933], ["Al", "2f", 0.25, 0.5, 0.8789]], "relaxed_in": "r²SCAN", "starting_structure": "a calculated one from the Alexandria database"}, "ground_state": {"method": "r²SCAN", "program": "our DFT code", "energy_above_hull_meV_per_atom": 45, "magnetic_order": "none"}, "notes_on_the_results": {"notes": ["Within 1.5 eV of the Fermi level the density of states, per eV and atom and averaged over about 0.1 eV, is highest (0.38) at the lower end of that range. Within 1.5 eV of the Fermi level it is lowest (0.16) at +1.05 eV."]}, "run_times": {"this_property": ["Our DFT code, r²SCAN single point with density of states (16 atoms, 224 k-points, 1,440-point k-mesh for the density of states): 33 s on 16 vCPUs (AMD EPYC)."]}}